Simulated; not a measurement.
{"material": "amorphous Al₁O₀.₃₃N₀.₇₈ on monolayer MoS₂", "family": "amorphous insulators on monolayer channels", "design": {"channel": "MoS2", "host": "Al", "guest": null, "share": 0.3, "nitrogen": 0.7}, "what": "one periodic stack of amorphous Al₁O₀.₃₃N₀.₇₈ and monolayer MoS₂, with two interfaces", "formula": "Al72Mo12H8N58O25S24", "method": "A stack is periodic, with one perfect trigonal prismatic sheet of 12 formula units between the two faces of a film of the insulator. The film was melted and quenched alone by the learned potential PET-MAD, with every mass set to 25 u, and four hydrogens on each face, which extra anions balance (two H₂O in an oxide). Restraints kept it within 21 Å, the anions apart, and each hydrogen on an anion near its face. That potential, with D3's dispersion, laid the sheet on the film and set the stack's height. Then r²SCAN+rVV10 relaxed its atoms for up to about eight steps at Γ, and r²SCAN at one other k-point lined up the sheet and the film's middle by the potentials at their atoms. The insulator's edges are medians over 6 cells of the glass alone, which PET-MAD quenched and r²SCAN relaxed. They are from PBE0 with 1/ε∞ of exact exchange, in one snapshot of PET-MAD's zero-point and 300 K vibrations. The sheet is cut from the 2H crystal, as r²SCAN+rVV10 relaxes that. Its edges are the free sheet's in HSE06, each moved as spin–orbit coupling moves r²SCAN's. The code is our DFT code, but for the crystal, the spin–orbit shifts and the glass's ε∞, which are VASP's.", "check_against_measurements": {"summary": "This method failed its check, against 20 barriers for holes by photoemission on MoS₂ and WS₂ of one or more layers. A change of insulator was 1.31 eV off (root mean square), where 0.5 was allowed and predicting no change gives 1.28. The values were 1.0 eV off, and the worst, one each of TiO₂ and ZnO, 2.5 eV. Three changes of channel on silica were 0.95 eV off, against 0.57. Six conduction edges by internal photoemission were from 0.4 eV too low to 1.4 eV too high. These figures are from before hydrogen was tethered to the anions in the melt. The channel's gap, which the barrier for electrons subtracts, is unchecked, as are the density, the permittivity and the bonds.", "properties": {}}, "caveats": ["The barriers rest on the dipoles of the film's faces, which the potential and the assumed amount of hydrogen set, and the standard errors leave that out. The potential feels no long-range field, and nothing keeps a film unpolarised. So a stack's barriers are for the film's middle, between faces whose own can differ by 2 eV. An insulator that is grown on a sheet may meet it quite differently, and its screening of the sheet's gap isn't included.", "A stack has a gap if r²SCAN gives it over 0.3 eV at its one k-point. The others are averaged in, and the mean is unsound if they are the majority.", "By our own rule, a cell is partly crystallised if its cations' strongest Bragg peak is over half a perfect crystal's. Glassy ones have 0.15 to 0.4 of it, and some lie between.", "The hybrid's gaps of these glasses can miss those of real films by about 2 eV either way. Silica's is 9.9 eV against a measured 8.9 (Afanas'ev and Stesmans, 2000).", "The quick quench leaves defects in some films, such as molecules of water, or silicon with under four anions."], "this_stack": {"electron_barrier_ev": 2.351, "hole_barrier_ev": -0.081, "r2scan_gap_at_one_k_point_ev": 0.576}, "mean_of_all_stacks": {"electron_barrier_ev": 1.55, "hole_barrier_ev": 0.725, "percent_with_a_gap": 93.75}, "partly_crystallised": false, "strongest_bragg_peak_of_the_cations": 0.155, "closest_pair_across_without_hydrogen": {"atoms": "S–O", "angstrom": 2.85}, "hydrogens_on_no_anion": 0, "oxygens_with_two_or_more_hydrogens": 0, "quench_ps": 14.1, "structure_from_learned_potential": {"lattice_angstrom": [[11.0, 0.0, 0.0], [-5.5, 9.526, 0.0], [0.0, 0.0, 25.91]], "sites_fractional": [["Mo", 0.167, 0.6767, 0.054], ["S", 0.835, 0.3437, 0.9936], ["S", 0.8345, 0.3453, 0.1138], ["Mo", 0.3357, 0.0149, 0.0541], ["S", 0.0022, 0.6777, 0.9934], ["S", 0.999, 0.6752, 0.113], ["Mo", 0.1684, 0.1779, 0.0539], ["S", 0.8353, 0.8449, 0.9938], ["S", 0.8355, 0.8449, 0.1142], ["Mo", 0.3358, 0.5109, 0.0545], ["S", 0.001, 0.1769, 0.994], ["S", 0.0015, 0.177, 0.1142], ["Mo", 0.5034, 0.8458, 0.0546], ["S", 0.1673, 0.5081, 0.9954], ["S", 0.1674, 0.5098, 0.114], ["Mo", 0.5024, 0.3459, 0.0536], ["S", 0.1689, 0.012, 0.9938], ["S", 0.168, 0.0121, 0.1142], ["Mo", 0.6685, 0.6785, 0.0541], ["S", 0.3352, 0.3449, 0.994], ["S", 0.3355, 0.3444, 0.1142], ["Mo", 0.835, 0.0112, 0.0541], ["S", 0.5014, 0.6795, 0.9947], ["S", 0.5021, 0.6782, 0.1145], ["Mo", 0.6682, 0.178, 0.0539], ["S", 0.3369, 0.8481, 0.9957], ["S", 0.3346, 0.8466, 0.1129], ["Mo", 0.8342, 0.5106, 0.053], ["S", 0.5024, 0.1794, 0.9936], ["S", 0.5029, 0.181, 0.1138], ["Mo", 0.0019, 0.8442, 0.0539], ["S", 0.6682, 0.5129, 0.9935], ["S", 0.669, 0.5124, 0.1136], ["Mo", 0.0, 0.3423, 0.0543], ["S", 0.6686, 0.0113, 0.9941], ["S", 0.669, 0.0122, 0.1144], ["N", 0.6011, 0.0571, 0.7329], ["Al", 0.8403, 0.2686, 0.3973], ["N", 0.7393, 0.8478, 0.5854], ["N", 0.4171, 0.3732, 0.6761], ["N", 0.4145, 0.8089, 0.3197], ["N", 0.5805, 0.4377, 0.3547], ["Al", 0.3124, 0.631, 0.2826], ["N", 0.3134, 0.0944, 0.5951], ["O", 0.4072, 0.091, 0.6916], ["O", 0.9383, 0.564, 0.5775], ["Al", 0.699, 0.9048, 0.5188], ["Al", 0.7725, 0.0769, 0.7221], ["Al", 0.0368, 0.7393, 0.5522], ["Al", 0.1582, 0.1544, 0.8065], ["Al", 0.93, 0.9516, 0.601], ["Al", 0.5268, 0.1712, 0.7416], ["Al", 0.9878, 0.694, 0.4313], ["Al", 0.2183, 0.858, 0.2441], ["Al", 0.459, 0.4201, 0.527], ["N", 0.4492, 0.558, 0.8733], ["Al", 0.0969, 0.6329, 0.8388], ["Al", 0.2256, 0.7445, 0.3502], ["N", 0.9005, 0.6237, 0.2882], ["O", 0.4944, 0.9421, 0.616], ["N", 0.2878, 0.1879, 0.2962], ["O", 0.152, 0.7284, 0.4109], ["N", 0.9323, 0.2487, 0.73], ["Al", 0.622, 0.427, 0.6824], ["N", 0.8742, 0.7234, 0.3837], ["Al", 0.9566, 0.8326, 0.8512], ["N", 0.2612, 0.7041, 0.2257], ["Al", 0.2873, 0.4278, 0.8314], ["O", 0.3195, 0.1022, 0.4072], ["Al", 0.7194, 0.4474, 0.5861], ["N", 0.8136, 0.3358, 0.3356], ["Al", 0.0039, 0.8503, 0.3323], ["N", 0.2515, 0.5962, 0.4893], ["N", 0.9705, 0.6816, 0.8619], ["Al", 0.3963, 0.3793, 0.32], ["Al", 0.6783, 0.1682, 0.5011], ["O", 0.1058, 0.2844, 0.8289], ["Al", 0.4398, 0.196, 0.2584], ["Al", 0.8479, 0.2118, 0.2858], ["N", 0.3484, 0.3122, 0.8042], ["N", 0.0382, 0.0657, 0.547], ["N", 0.963, 0.9332, 0.2721], ["Al", 0.9386, 0.6687, 0.6557], ["Al", 0.9476, 0.2835, 0.8035], ["N", 0.9555, 0.4434, 0.8267], ["N", 0.7738, 0.7904, 0.8405], ["O", 0.4901, 0.0673, 0.5064], ["N", 0.7404, 0.3401, 0.533], ["Al", 0.0751, 0.4844, 0.4641], ["Al", 0.2364, 0.2083, 0.4287], ["N", 0.0895, 0.0931, 0.7436], ["N", 0.2441, 0.6881, 0.892], ["Al", 0.9101, 0.7585, 0.2381], ["Al", 0.5153, 0.3052, 0.8201], ["N", 0.7463, 0.8944, 0.7331], ["N", 0.0031, 0.8259, 0.6105], ["N", 0.6518, 0.4572, 0.8522], ["O", 0.0696, 0.8044, 0.2072], ["Al", 0.2135, 0.4626, 0.5475], ["N", 0.7362, 0.8655, 0.3424], ["Al", 0.7577, 0.6719, 0.4998], ["N", 0.2948, 0.3647, 0.3832], ["N", 0.0553, 0.5932, 0.6888], ["O", 0.9315, 0.3703, 0.2437], ["N", 0.7758, 0.0966, 0.8231], ["N", 0.4025, 0.016, 0.2312], ["O", 0.5948, 0.3076, 0.6294], ["Al", 0.4382, 0.667, 0.4691], ["Al", 0.7374, 0.7797, 0.4041], ["O", 0.4414, 0.5098, 0.4765], ["Al", 0.1166, 0.7573, 0.7292], ["O", 0.0586, 0.1221, 0.4543], ["O", 0.6833, 0.533, 0.4531], ["Al", 0.1908, 0.9167, 0.6186], ["N", 0.2178, 0.7926, 0.7892], ["N", 0.4327, 0.5584, 0.2899], ["N", 0.4023, 0.7583, 0.707], ["Al", 0.5277, 0.9952, 0.2858], ["Al", 0.7724, 0.8938, 0.2702], ["Al", 0.8343, 0.5041, 0.8485], ["N", 0.7534, 0.5752, 0.6487], ["Al", 0.4049, 0.9993, 0.5653], ["N", 0.5345, 0.6819, 0.4062], ["O", 0.5395, 0.5943, 0.7614], ["N", 0.651, 0.2519, 0.4314], ["O", 0.978, 0.7901, 0.7152], ["Al", 0.4933, 0.4946, 0.4114], ["O", 0.1642, 0.3826, 0.6733], ["N", 0.3598, 0.2407, 0.4911], ["N", 0.128, 0.9949, 0.8415], ["N", 0.188, 0.876, 0.317], ["Al", 0.4116, 0.2155, 0.6464], ["N", 0.7822, 0.0919, 0.5145], ["Al", 0.7162, 0.8942, 0.8067], ["Al", 0.3131, 0.06, 0.3402], ["Al", 0.2375, 0.1788, 0.5512], ["Al", 0.7664, 0.5806, 0.3374], ["N", 0.5235, 0.6551, 0.6441], ["Al", 0.4058, 0.6959, 0.8639], ["N", 0.1467, 0.5482, 0.3225], ["N", 0.46, 0.1085, 0.8128], ["Al", 0.5632, 0.7261, 0.7114], ["Al", 0.2669, 0.9684, 0.8184], ["Al", 0.0939, 0.1095, 0.2978], ["N", 0.7207, 0.7193, 0.2359], ["Al", 0.24, 0.6711, 0.66], ["Al", 0.9585, 0.4943, 0.2981], ["N", 0.3068, 0.3708, 0.5721], ["O", 0.8958, 0.3299, 0.6283], ["O", 0.8034, 0.0998, 0.4028], ["Al", 0.6271, 0.6067, 0.8368], ["Al", 0.9114, 0.3838, 0.5655], ["Al", 0.8919, 0.0482, 0.362], ["O", 0.0276, 0.3674, 0.4119], ["Al", 0.546, 0.8028, 0.5994], ["O", 0.2429, 0.8461, 0.6716], ["O", 0.2852, 0.5808, 0.808], ["N", 0.033, 0.3612, 0.523], ["N", 0.7099, 0.0336, 0.2674], ["Al", 0.5395, 0.7546, 0.3425], ["N", 0.5022, 0.7938, 0.5273], ["O", 0.9279, 0.5143, 0.4528], ["Al", 0.066, 0.2054, 0.6991], ["N", 0.0059, 0.2134, 0.3176], ["Al", 0.4432, 0.4064, 0.7453], ["N", 0.2691, 0.6001, 0.6005], ["N", 0.9663, 0.7683, 0.4934], ["Al", 0.4495, 0.159, 0.4577], ["N", 0.5024, 0.1354, 0.3197], ["N", 0.5874, 0.3546, 0.748], ["Al", 0.9711, 0.1743, 0.5092], ["Al", 0.3429, 0.4696, 0.6369], ["Al", 0.4486, 0.9454, 0.6843], ["Al", 0.5643, 0.5555, 0.2451], ["Al", 0.9763, 0.946, 0.4869], ["Al", 0.9402, 0.9341, 0.7185], ["O", 0.0462, 0.0189, 0.3641], ["N", 0.2334, 0.8327, 0.56], ["Al", 0.1342, 0.3817, 0.3569], ["Al", 0.5816, 0.0326, 0.8076], ["Al", 0.6741, 0.6614, 0.61], ["Al", 0.3562, 0.7449, 0.7742], ["Al", 0.746, 0.4195, 0.4691], ["N", 0.5152, 0.8428, 0.82], ["Al", 0.6278, 0.2871, 0.357], ["O", 0.9571, 0.0447, 0.6596], ["O", 0.5213, 0.3782, 0.2436], ["N", 0.6422, 0.5458, 0.5525], ["Al", 0.3077, 0.7223, 0.5429], ["N", 0.7794, 0.8399, 0.472], ["Al", 0.9988, 0.4, 0.682], ["H", 0.4286, 0.0117, 0.1937], ["H", 0.3386, 0.7491, 0.1987], ["H", 0.8936, 0.3733, 0.2104], ["H", 0.1764, 0.6322, 0.2054], ["H", 0.202, 0.6119, 0.9199], ["H", 0.4637, 0.5269, 0.9086], ["H", 0.7902, 0.0956, 0.8623], ["H", 0.2539, 0.7733, 0.9112]]}, "structure_after_r2scan": {"lattice_angstrom": [[11.0, 0.0, 0.0], [-5.5, 9.526, 0.0], [0.0, 0.0, 25.91]], "sites_fractional": [["Mo", 0.0951, 0.6889, 0.0565], ["S", 0.7631, 0.3554, 0.996], ["S", 0.7624, 0.3551, 0.117], ["Mo", 0.2628, 0.0236, 0.0565], ["S", 0.9293, 0.689, 0.996], ["S", 0.9284, 0.6877, 0.1168], ["Mo", 0.0964, 0.1889, 0.0564], ["S", 0.7647, 0.8561, 0.9959], ["S", 0.7641, 0.8563, 0.117], ["Mo", 0.2633, 0.5222, 0.0563], ["S", 0.9299, 0.1889, 0.996], ["S", 0.9295, 0.1879, 0.117], ["Mo", 0.4302, 0.8565, 0.0557], ["S", 0.0942, 0.5205, 0.997], ["S", 0.0959, 0.5218, 0.1166], ["Mo", 0.4299, 0.3565, 0.0566], ["S", 0.0961, 0.0224, 0.9961], ["S", 0.0966, 0.0226, 0.1173], ["Mo", 0.5984, 0.6899, 0.0562], ["S", 0.2631, 0.3557, 0.996], ["S", 0.263, 0.356, 0.117], ["Mo", 0.7638, 0.0223, 0.0562], ["S", 0.4318, 0.6896, 0.9962], ["S", 0.4316, 0.6898, 0.1159], ["Mo", 0.5962, 0.1891, 0.0563], ["S", 0.2619, 0.8574, 0.9965], ["S", 0.2629, 0.8559, 0.1157], ["Mo", 0.7631, 0.5223, 0.0563], ["S", 0.4297, 0.1901, 0.9961], ["S", 0.4298, 0.19, 0.1168], ["Mo", 0.9303, 0.8556, 0.0567], ["S", 0.5971, 0.5225, 0.9961], ["S", 0.597, 0.5238, 0.1171], ["Mo", 0.9286, 0.3542, 0.0567], ["S", 0.5972, 0.0232, 0.9955], ["S", 0.5971, 0.0222, 0.1162], ["N", 0.6109, 0.0523, 0.7326], ["Al", 0.8964, 0.3204, 0.4003], ["N", 0.7565, 0.8418, 0.588], ["N", 0.4311, 0.3694, 0.6744], ["N", 0.4383, 0.8121, 0.3214], ["N", 0.5974, 0.4433, 0.3489], ["Al", 0.3426, 0.631, 0.2818], ["N", 0.3242, 0.0893, 0.5931], ["O", 0.4171, 0.087, 0.691], ["O", 0.9502, 0.5558, 0.5736], ["Al", 0.7171, 0.8999, 0.5227], ["Al", 0.7829, 0.0746, 0.7216], ["Al", 0.0542, 0.7316, 0.5502], ["Al", 0.1705, 0.1525, 0.8076], ["Al", 0.9482, 0.9493, 0.5991], ["Al", 0.5365, 0.1665, 0.7409], ["Al", 0.9754, 0.668, 0.4268], ["Al", 0.2374, 0.8559, 0.2443], ["Al", 0.4649, 0.4104, 0.5233], ["N", 0.4629, 0.5559, 0.8725], ["Al", 0.1108, 0.6318, 0.8387], ["Al", 0.2363, 0.7312, 0.35], ["N", 0.9266, 0.6167, 0.285], ["O", 0.5082, 0.9377, 0.6162], ["N", 0.3075, 0.1803, 0.2913], ["O", 0.146, 0.6864, 0.4119], ["N", 0.9432, 0.2459, 0.7287], ["Al", 0.6345, 0.4202, 0.681], ["N", 0.891, 0.7282, 0.3778], ["Al", 0.9708, 0.8308, 0.8511], ["N", 0.2852, 0.7086, 0.2261], ["Al", 0.3018, 0.4264, 0.8303], ["O", 0.3379, 0.0928, 0.4041], ["Al", 0.731, 0.4385, 0.5845], ["N", 0.8352, 0.3349, 0.3366], ["Al", 0.0364, 0.8632, 0.3359], ["N", 0.2782, 0.5977, 0.4902], ["N", 0.9856, 0.6806, 0.8638], ["Al", 0.4041, 0.3667, 0.3159], ["Al", 0.687, 0.1588, 0.4962], ["O", 0.1197, 0.2846, 0.8289], ["Al", 0.4644, 0.1954, 0.2549], ["Al", 0.8638, 0.2046, 0.2919], ["N", 0.3617, 0.3099, 0.8034], ["N", 0.0482, 0.0612, 0.5422], ["N", 0.9824, 0.9326, 0.2771], ["Al", 0.952, 0.6636, 0.6536], ["Al", 0.9609, 0.2832, 0.8025], ["N", 0.9689, 0.4436, 0.8263], ["N", 0.7883, 0.7886, 0.8392], ["O", 0.4981, 0.0586, 0.5045], ["N", 0.7487, 0.3308, 0.531], ["Al", 0.1134, 0.5149, 0.4563], ["Al", 0.2398, 0.1859, 0.4191], ["N", 0.0951, 0.0881, 0.7459], ["N", 0.2597, 0.6869, 0.8928], ["Al", 0.9361, 0.7596, 0.2435], ["Al", 0.53, 0.3041, 0.8191], ["N", 0.7581, 0.892, 0.7316], ["N", 0.0177, 0.8191, 0.6075], ["N", 0.6661, 0.4564, 0.8516], ["O", 0.0908, 0.8159, 0.207], ["Al", 0.2205, 0.4547, 0.5453], ["N", 0.7781, 0.9117, 0.3588], ["Al", 0.7737, 0.6644, 0.5013], ["N", 0.3129, 0.3582, 0.3791], ["N", 0.0669, 0.5884, 0.6875], ["O", 0.9472, 0.3551, 0.2448], ["N", 0.789, 0.0956, 0.8222], ["N", 0.423, 0.0123, 0.2295], ["O", 0.6064, 0.2998, 0.6285], ["Al", 0.4638, 0.6652, 0.4711], ["Al", 0.7606, 0.778, 0.4066], ["O", 0.4699, 0.5077, 0.4709], ["Al", 0.1279, 0.7523, 0.7281], ["O", 0.0509, 0.1044, 0.4464], ["O", 0.7265, 0.5463, 0.4499], ["Al", 0.2048, 0.9104, 0.6171], ["N", 0.2293, 0.7898, 0.7889], ["N", 0.4138, 0.5135, 0.2756], ["N", 0.4153, 0.7544, 0.7067], ["Al", 0.5462, 0.9961, 0.2832], ["Al", 0.7975, 0.8984, 0.2846], ["Al", 0.8484, 0.504, 0.8482], ["N", 0.7667, 0.5669, 0.6467], ["Al", 0.4199, 0.9956, 0.5644], ["N", 0.555, 0.6898, 0.4049], ["O", 0.5542, 0.5905, 0.7614], ["N", 0.6432, 0.2455, 0.4308], ["O", 0.9904, 0.7866, 0.7136], ["Al", 0.501, 0.4959, 0.403], ["O", 0.1776, 0.377, 0.6736], ["N", 0.3571, 0.2283, 0.4877], ["N", 0.1437, 0.9945, 0.8435], ["N", 0.21, 0.871, 0.3183], ["Al", 0.423, 0.2103, 0.6446], ["N", 0.7863, 0.0841, 0.5199], ["Al", 0.7306, 0.8931, 0.8057], ["Al", 0.3378, 0.0586, 0.3372], ["Al", 0.2452, 0.1724, 0.5485], ["Al", 0.7761, 0.5993, 0.3226], ["N", 0.5365, 0.65, 0.6441], ["Al", 0.4198, 0.6939, 0.8632], ["N", 0.1717, 0.5505, 0.3186], ["N", 0.4726, 0.1061, 0.8124], ["Al", 0.5761, 0.7218, 0.711], ["Al", 0.2799, 0.9666, 0.8184], ["Al", 0.1145, 0.1125, 0.2988], ["N", 0.736, 0.7001, 0.2628], ["Al", 0.2525, 0.6658, 0.6595], ["Al", 0.9787, 0.4885, 0.2966], ["N", 0.317, 0.3654, 0.5696], ["O", 0.9117, 0.3247, 0.6249], ["O", 0.8546, 0.154, 0.4196], ["Al", 0.6403, 0.6046, 0.8337], ["Al", 0.9216, 0.373, 0.5612], ["Al", 0.9398, 0.0819, 0.382], ["O", 0.0824, 0.3959, 0.4075], ["Al", 0.5668, 0.8035, 0.6017], ["O", 0.2555, 0.8411, 0.6713], ["O", 0.299, 0.58, 0.808], ["N", 0.0452, 0.361, 0.516], ["N", 0.7266, 0.0258, 0.2712], ["Al", 0.5838, 0.8238, 0.3583], ["N", 0.522, 0.7859, 0.5302], ["O", 0.9238, 0.4781, 0.4425], ["Al", 0.0784, 0.2011, 0.6995], ["N", 0.0264, 0.2125, 0.3227], ["Al", 0.4558, 0.4023, 0.7438], ["N", 0.2785, 0.5887, 0.601], ["N", 0.9838, 0.7575, 0.4902], ["Al", 0.457, 0.1539, 0.4567], ["N", 0.5264, 0.1388, 0.3165], ["N", 0.5995, 0.3504, 0.7472], ["Al", 0.969, 0.1704, 0.5], ["Al", 0.3542, 0.4656, 0.6351], ["Al", 0.459, 0.941, 0.6839], ["Al", 0.5735, 0.5373, 0.246], ["Al", 0.9886, 0.9345, 0.4867], ["Al", 0.9526, 0.9301, 0.7175], ["O", 0.0999, 0.0391, 0.3657], ["N", 0.2504, 0.8259, 0.5603], ["Al", 0.1668, 0.3896, 0.3514], ["Al", 0.5941, 0.0306, 0.8069], ["Al", 0.6849, 0.6524, 0.6096], ["Al", 0.3693, 0.7434, 0.7738], ["Al", 0.7473, 0.4067, 0.468], ["N", 0.5288, 0.8413, 0.8195], ["Al", 0.6479, 0.2903, 0.3566], ["O", 0.981, 0.0421, 0.6582], ["O", 0.5558, 0.3714, 0.2339], ["N", 0.6506, 0.5357, 0.5512], ["Al", 0.3293, 0.7173, 0.5453], ["N", 0.7938, 0.8322, 0.4753], ["Al", 0.0113, 0.395, 0.6793], ["H", 0.4452, 0.0022, 0.1922], ["H", 0.3583, 0.7523, 0.1976], ["H", 0.8932, 0.3549, 0.2154], ["H", 0.2001, 0.6286, 0.2083], ["H", 0.215, 0.608, 0.9195], ["H", 0.4811, 0.5243, 0.9071], ["H", 0.8023, 0.0937, 0.8614], ["H", 0.2674, 0.7708, 0.9125]]}, "definitions": "The barrier for holes is the channel's valence edge less the insulator's, and that for electrons is the insulator's conduction edge less the channel's. By our own rule, the glass's valence edge passes over one filled level for every 20 anions, which in oxides usually puts it 0.2 to 0.7 eV under the highest, and with nitrogen can put it further. Its conduction edge passes over up to as many empty levels that are spread over fewer than ten atoms.", "run_times": ["r²SCAN and HSE06 on the channel in our DFT code, 2 runs (3 to 12 atoms): 8 to 30 s each on 16 vCPUs (AMD EPYC, Intel Xeon).", "melt, quench and vibrations of the glass with PET-MAD, 6 runs (135 atoms): 2,981 to 3,969 s each on 4 vCPUs (AMD EPYC).", "r²SCAN relaxation of the glass in our DFT code, 6 runs (135 atoms): 101 to 313 s each on 16 vCPUs (AMD EPYC, Intel Xeon).", "levels of the glass in our DFT code, once with HSE06 and twice with dielectric-dependent PBE0, 6 runs (135 atoms): 125 to 267 s each on 16 vCPUs (AMD EPYC).", "melt and quench of the film with PET-MAD, 16 runs (163 atoms): 945 to 3,179 s each on 4 vCPUs (AMD EPYC, Intel Xeon).", "relaxation of the sheet on the film with PET-MAD and D3, 16 runs (199 atoms): 350 to 1,351 s each on 4 vCPUs (AMD EPYC, Intel Xeon).", "r²SCAN+rVV10 relaxation of the stack in our DFT code, 16 runs (199 atoms): 61 to 206 s each on 16 vCPUs (AMD EPYC, Intel Xeon)."]}